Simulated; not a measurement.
{"formula": "LaAu3Sc4O12", "space_group": "Im-3", "property": "dielectric response", "method": {"name": "r²SCAN perturbation theory, at 0 K", "program": "dft", "known_error": "In our tests against measurements, in r²SCAN, electronic permittivities over 5, in transition metals' compounds, were typically 16% too high (12 crystals), and static ones under 20 in those compounds were 13% off (10, mostly measured at room temperature)."}, "notes": ["The indices and the reflectance, at normal incidence, hold well below the gap and above the vibrations, and the polarisability is by Clausius and Mossotti's relation.", "Tensors have x along a and y in the plane of a and b, and a Born tensor is that of the atom at its site's listed position, with a row for each direction of the field.", "The listed frequencies are harmonic, at Γ and transverse, with each degenerate set given once. Stability away from Γ wasn't calculated.", "The values leave out spin–orbit coupling.", "The remaining notes are on the crystal's structure and ground state.", "In our tests on compounds of Rh, Ir, Pd, Pt or Au with oxygen or a halogen, the gap in r²SCAN was typically 30 to 50% narrower than HSE06's, which may itself be too wide."], "caution": "Some of these results are doubtful; see the notes after them.", "structure": {"cell": {"a": 7.845}, "sites": [["La", "2a", 0, 0, 0], ["Au", "6b", 0, 0.5, 0.5], ["Sc", "8c", 0.25, 0.25, 0.25], ["O", "24g", 0, 0.1654, 0.3018]], "relaxed_in": "r²SCAN", "starting_structure": "a calculated one from the Alexandria database"}, "values": {"static_permittivity": 18.7, "electronic_permittivity": 5.68, "ionic_permittivity": 13.1, "refractive_index": 2.38, "principal_refractive_indices": [2.383, 2.383, 2.383], "birefringence": 0.0, "reflectance_below_the_gap": 0.167, "electronic_polarisability_Å3_per_formula_unit": 35.1, "static_permittivity_tensor": [[18.7, 0, 0], [0, 18.7, 0], [0, 0, 18.7]], "electronic_permittivity_tensor": [[5.68, 0, 0], [0, 5.68, 0], [0, 0, 5.68]], "born_charges_e": [{"site": "La", "mean": 4.37}, {"site": "Au", "mean": 2.26, "tensor": [[3.75, 0, 0], [0, 0.77, 0], [0, 0, 2.26]]}, {"site": "Sc", "mean": 4.37, "tensor": [[4.37, -0.59, 0.38], [0.38, 4.37, -0.59], [-0.59, 0.38, 4.37]]}, {"site": "O", "mean": -2.39, "tensor": [[-2.72, 0, 0], [0, -1.98, 0.59], [0, 0.64, -2.46]]}], "infrared_active_frequencies_cm-1": [91, 108, 116, 199, 273, 295, 322, 393, 455, 532, 545], "permittivity_that_each_adds": [2.21, 0.83, 0.92, 1.26, 1.3, 1.29, 0.18, 1.37, 3.34, 0.2, 0.16], "other_optical_frequencies_cm-1": [151, 227, 250, 328, 422, 456, 460, 464, 524, 581, 599, 601], "highest_polar_longitudinal_frequency_cm-1": 651}, "ground_state": {"method": "r²SCAN", "program": "dft", "energy_above_hull_meV_per_atom": 0, "magnetic_order": "none"}, "notes_on_the_results": {"notes": ["The k-mesh may be coarse for the vibrations. It wasn't refined further, since a small error in their forces would change the static permittivity by under 4%.", "Of the 13.1 that the ions add to the mean permittivity, 3.34 comes from the vibration at 455 cm⁻¹ (kinetic energy 88% O), 2.21 from that at 91 cm⁻¹ (43% La and 38% Au) and 1.37 from that at 393 cm⁻¹ (52% O and 36% Sc). The polar vibrations' mean frequency, weighted by what each adds and taken over inverse squares, is 162 cm⁻¹.", "The lowest optical vibration's kinetic energy is 43% La and 38% Au, and the highest one's 100% O.", "The structure's symmetry forbids piezoelectricity."]}, "run_times": {"this_property": ["r²SCAN DFPT Γ-point phonons, permittivity and Born charges with their ground state (20 atoms, 4×4×4 k-mesh, further k-points of its own for the field's response): 55 s on 16 vCPUs (Intel Xeon)."]}}